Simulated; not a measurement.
{"formula": "FeRhPdCu", "space_group": "F-43m", "property": "magnetic ground state among collinear orders", "method": {"name": "r²SCAN", "program": "dft", "known_error": "On metals of V to Ni other than oxides and halides in our tests, it told rightly whether a magnet has a net moment or is an antiferromagnet in 82 of 96, made strong magnets' net moments 14% too large on average, and gave moments to 13 of 22 that have no magnetic order. Its competing phases and elements may have used any of our builds. Put on one zero, their energies agreed within 0.13 meV per atom in nine of ten, but about one magnetic run in fifty ended in another state."}, "notes": ["The moments are spins alone, and a site's is that within a sphere whose radius is about 0.4 of its atom's shortest bond.", "Moments that are too large can reverse the polarisation's sign, as they do in iron.", "r²SCAN puts the magnetic metals Cr, Fe and Co too low in energy beside many of their compounds, so one that has been made can seem unstable, most of all where that element is among its competing phases.", "In our tests r²SCAN made most magnetic metals' net moments too large, a few by over half. A weak moment can be several times too large, and even a large one may not be real."], "caution": "Some of these results are doubtful; see the notes after them.", "structure": {"cell": {"a": 5.959}, "sites": [["Fe", "4a", 0, 0, 0], ["Rh", "4c", 0.25, 0.25, 0.25], ["Pd", "4d", 0.75, 0.75, 0.75], ["Cu", "4b", 0.5, 0.5, 0.5]], "relaxed_in": "r²SCAN", "starting_structure": "a calculated one from the Alexandria database"}, "values": {"magnetic_order": "ferromagnetic", "kind_of_order_is_decided_in_this_method": true, "net_moment_μB_per_formula_unit": 4.37, "magnetisation_T": 0.96, "site_moments_μB": {"Fe": 3.42, "Rh": 0.76, "Pd": 0.34}, "spin_polarisation_at_fermi_level_percent": -23, "list_of_orders": [{"order": "parallel spins", "energy_meV_per_magnetic_atom": 0}, {"order": "spins opposed in 1/4 of the Fe–Fe pairs at 4.21 Å and half at 5.96 Å", "energy_meV_per_magnetic_atom": 124}, {"order": "spins opposed in half of the Fe–Fe pairs at 4.21 Å and all at 5.96 Å", "energy_meV_per_magnetic_atom": 183}, {"order": "spins opposed in 2/3 of the Fe–Fe pairs at 4.21 Å and none at 5.96 Å", "energy_meV_per_magnetic_atom": 184}]}, "ground_state": {"method": "r²SCAN", "program": "dft", "energy_above_hull_meV_per_atom": 49}, "notes_on_the_results": {"notes": ["By their coarse meshes of k-points, the list's energies can be several meV off.", "The polarisation is averaged over about 0.1 eV, and is negative since it favours the minority spin.", "This is the lowest state found from seven collinear starts. The list's distances and energies, per Fe, are from rougher runs with fewer k-points, on the structure relaxed from parallel spins. With the two compared states relaxed and with the full k-points, the best other state of short period (spins opposed in half of the pairs at 4.21 Å and all at 5.96 Å) lies 172 meV per Fe higher. An order that turns over less often, as with two layers up and two down, or unevenly, as with one spin in four, lies closer to parallel spins, at +124 meV per Fe in the rougher runs, but isn't counted as the best other state. The list leaves out further states, from +203 up.", "The ground state leaves out spin–orbit coupling, which is strong on Rh, and can change or remove the moments, and with them the order and any gap."]}}